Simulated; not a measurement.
{"formula": "Mo2Al", "space_group": "P-3m1", "property": "electric field gradients and quadrupole couplings", "method": {"name": "r²SCAN", "program": "dft", "known_error": "In our tests on 74 crystals, 83 quadrupole couplings of various elements lay typically 10% from the measured ones, and within 25% four times in five, though small ones can be far off."}, "notes": ["The gradients are for atoms at rest. Vzz is the tensor's principal value of largest size. A coupling is the size of eQVzz/h, for the isotope's tabulated quadrupole moment Q (Stone, IAEA, INDC(NDS)-0833, 2021)."], "caution": "Some of these results are doubtful; see the notes after them.", "structure": {"cell": {"a": 4.422, "c": 2.714}, "sites": [["Mo", "2d", "1/3", "2/3", 0.3773], ["Al", "1a", 0, 0, 0]], "relaxed_in": "r²SCAN", "starting_structure": "a calculated one from the Alexandria database"}, "values": {"sites": {"Mo": {"Vzz_1e21_V_per_m2": 1.23, "asymmetry": 0.0, "isotope": "95Mo", "quadrupole_coupling_size_MHz": 0.656, "highest_NQR_line_MHz": 0.197}, "Al": {"Vzz_1e21_V_per_m2": 1.37, "asymmetry": 0.0, "Vzz_axis": "along c (towards a neighbouring Al)", "isotope": "27Al", "quadrupole_coupling_size_MHz": 4.87, "highest_NQR_line_MHz": 1.46}}}, "ground_state": {"method": "r²SCAN", "program": "dft", "energy_above_hull_meV_per_atom": 91, "magnetic_order": "none"}, "notes_on_the_results": {"notes": ["By Löwdin's projections, Al's p orbital along the axis of Vzz holds 0.71 electrons, and the two across it 0.81 each on average. These counts move charge from anions to cations, so they compare only between sites with like neighbours, and to about 0.03 electron. In our tests an imbalance of under 0.2 electron followed the gradient poorly.", "At Mo, a coarser mesh of k-points may change the gradient by up to a quarter, or by 0.04 × 10²¹ V/m² where it is small."]}, "run_times": {"this_property": ["r²SCAN single point with electric field gradients (3 atoms, 24,696 k-points): 10 s on 16 vCPUs (AMD EPYC).", "r²SCAN single point with electric field gradients (3 atoms, 9,000 k-points): 22 s on 4 vCPUs (Intel Xeon).", "r²SCAN single point (3 atoms, 4,608 k-points): 16 s on 4 vCPUs (Intel Xeon).", "Together these used 5.2 vCPU-minutes."]}}